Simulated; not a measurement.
{"material": "amorphous Hf₇₅Y₂₀Si₅ oxynitride with 35% N", "family": "amorphous high-κ oxides", "design": {"base": "Hf", "second": "Y", "second_percent": 20, "third": "Si", "third_percent": 5, "fourth": null, "fourth_percent": 0, "nitrogen": 35}, "nominal_atomic_percent": {"Hf": 28.66, "N": 21.63, "O": 40.16, "Si": 1.91, "Y": 7.64}, "method": "One cell of this glass, which learned potentials quenched from the melt and DFT then relaxed. One cell's values scatter about the glass's. Springs kept the hot anions from pairing. So fast a quench leaves more disorder than a real glass has, and the composition may really crystallise or unmix. VASP then calculated the cells in r²SCAN+rVV10 at one k-point, without spin. A cell counts as relaxed if no force is over 0.15 eV/Å. A learned potential proposes how the ions follow a strain or a field, and directions in which it slides are pinned. That can leave one cell's modulus a fifth too high. The moduli are Voigt's averages, an upper bound. Neighbours are counted within 1.32 times the cation's usual distance to its three nearest anions, and their means are over the cations. The mean bond length averages each kind of bond's median. The formation energy is from the elements' crystals and molecules, whose runs had their own cutoff and k-meshes, with no correction. The electrons' responses are plain r²SCAN's. The spectrum is of independent electrons on a finer mesh, with the empty bands raised by HSE06's shift. Tauc's line is fitted where α is 30,000 to 200,000 per cm, and no gap is given where it ends well below the cells' lowest transitions. The index is at 633 nm, from ε∞ in a finite field, with that spectrum's dispersion.", "check_against_measurements": {"summary": "Against measurements on dense films and bulk glasses of oxides and oxynitrides, this method's mean error, and its root-mean-square error in a change, were: density 1% low and 5% (45 cases); Young's modulus 18% low and 21% (29 cases); index 1% high and 3% (34 cases); dielectric constant κ 3% low and 37% (76 cases); Tauc gap 13% low and 23% (31 cases, and 1 with no value). Over amorphous materials of all sorts, they were 1% high and 2% for 50 bond lengths, and 1% high and 13% for 53 coordination numbers. No formation energy or thermal conductivity was compared.", "properties": {"density": {"bar": "met", "least_change_taken_as_resolved": "12%"}, "Young's modulus": {"bar": "missed, with an error in a change of 21% (23% among films), against a bar of 11% and 64% for predicting no change", "least_change_taken_as_resolved": "26%"}, "refractive index": {"bar": "missed, with an error in a change of 4.1% among films, against a bar of 3.5% and 19% for predicting no change", "least_change_taken_as_resolved": "7%"}, "dielectric constant κ": {"bar": "missed, with an error in a change of 37% (45% among films), against a bar of 15% and 90% for predicting no change", "least_change_taken_as_resolved": "57%"}, "Tauc gap": {"bar": "missed, with an error in a change of 23%, against a bar of 9% and 39% for predicting no change", "least_change_taken_as_resolved": "26%"}, "mean bond length": {"bar": "missed, with an error in a change of 2.7% among films, against a bar of 2% and 22% for predicting no change", "least_change_taken_as_resolved": "4%"}, "mean coordination number": {"bar": "missed, with an error in a change of 13% (15% among films), against a bar of 10% and 69% for predicting no change", "least_change_taken_as_resolved": "17%"}}}, "atoms_in_the_cell": {"Hf": 29, "N": 22, "O": 41, "Si": 2, "Y": 8}, "density_g_per_cm3": 8.598, "youngs_modulus_gpa": 154.072, "mean_coordination": 5.949, "mean_bond_length_angstrom": 2.154, "formation_energy_ev_per_atom": -2.962, "static_dielectric_constant": 22.935, "refractive_index": 2.305, "tauc_gap_ev": 3.641, "bulk_modulus_gpa": 128.825, "shear_modulus_gpa": 59.228, "electronic_dielectric_constant": 5.041, "hse06_gap_between_levels_at_gamma_ev": 3.75, "failures": [], "structure_from_the_learned_potential": {"cubic_cell_side_angstrom": 11.027, "positions_angstrom": {"Hf": [[6.11, 8.118, 11.002], [7.476, 9.154, 4.834], [7.38, 2.584, 8.034], [6.771, 6.743, 2.735], [4.599, 6.408, 5.274], [10.524, 3.134, 1.073], [9.586, 5.759, 3.81], [10.321, 10.362, 4.155], [2.973, 8.836, 6.655], [3.093, 8.841, 10.488], [10.543, 2.36, 4.376], [1.652, 4.536, 4.129], [6.886, 3.909, 4.68], [1.389, 7.669, 3.317], [8.76, 6.39, 10.255], [5.664, 0.695, 5.905], [0.396, 2.485, 7.449], [9.151, 0.349, 6.671], [3.496, 0.721, 8.173], [9.406, 8.569, 1.566], [8.172, 0.722, 2.122], [9.409, 0.815, 10.118], [4.058, 0.98, 0.531], [7.487, 3.704, 1.216], [2.332, 3.993, 9.716], [4.167, 3.631, 6.493], [5.262, 1.622, 3.048], [7.817, 5.886, 7.094], [2.19, 0.998, 5.136]], "N": [[3.058, 5.037, 5.501], [2.174, 5.798, 2.626], [0.2, 0.927, 5.85], [0.035, 9.22, 2.639], [0.176, 1.429, 11.013], [6.199, 0.77, 0.986], [4.831, 2.41, 4.843], [3.756, 10.843, 6.277], [8.585, 4.901, 5.469], [0.828, 4.188, 8.42], [9.41, 1.958, 8.073], [5.807, 4.968, 6.298], [7.21, 10.507, 6.553], [8.723, 2.164, 0.586], [2.879, 2.032, 10.082], [9.54, 6.693, 8.128], [7.131, 2.486, 2.974], [1.592, 2.42, 3.804], [10.112, 7.781, 10.767], [7.005, 7.066, 9.364], [7.726, 7.361, 1.026], [8.435, 9.945, 3.129]], "O": [[0.389, 6.238, 4.708], [5.833, 8.017, 4.117], [6.009, 4.646, 0.318], [0.177, 3.754, 5.787], [7.37, 4.439, 8.624], [3.038, 9.721, 8.59], [5.499, 5.282, 3.602], [10.382, 1.127, 2.632], [10.595, 6.773, 2.269], [8.411, 7.408, 3.824], [9.185, 4.687, 0.391], [3.063, 8.03, 4.567], [3.259, 5.397, 10.782], [6.87, 9.757, 10.049], [1.63, 7.674, 9.954], [7.261, 2.316, 6.079], [2.54, 2.197, 6.911], [3.536, 0.297, 2.414], [10.466, 3.985, 3.014], [4.242, 2.716, 1.629], [7.337, 1.165, 9.517], [5.815, 10.829, 4.021], [1.569, 10.352, 4.217], [9.492, 10.238, 8.537], [4.373, 7.547, 6.902], [1.248, 7.915, 7.067], [4.877, 0.364, 9.726], [9.515, 9.465, 5.724], [5.221, 1.879, 7.628], [9.047, 10.478, 0.546], [2.407, 8.487, 1.643], [7.891, 4.986, 2.8], [9.001, 1.015, 4.709], [3.879, 4.232, 8.41], [1.212, 0.696, 8.586], [2.221, 10.779, 10.981], [5.088, 7.206, 1.668], [7.321, 7.667, 6.351], [0.923, 4.213, 0.258], [4.668, 9.61, 0.637], [4.48, 7.566, 9.935]], "Si": [[1.515, 1.04, 10.147], [6.36, 0.219, 10.414]], "Y": [[4.109, 5.018, 1.693], [1.278, 10.967, 2.02], [7.678, 8.869, 8.144], [10.95, 8.48, 8.809], [0.337, 5.799, 6.958], [4.315, 9.163, 2.818], [0.984, 6.388, 0.569], [5.26, 5.558, 9.391]]}}, "structure_relaxed_by_dft": {"cubic_cell_side_angstrom": 11.009, "positions_angstrom": {"Hf": [[6.108, 8.108, 10.97], [7.457, 9.146, 4.819], [7.35, 2.594, 8.032], [6.762, 6.731, 2.725], [4.607, 6.406, 5.263], [10.53, 3.1, 1.104], [9.579, 5.772, 3.789], [10.318, 10.363, 4.182], [2.977, 8.815, 6.632], [3.074, 8.804, 10.466], [10.483, 2.382, 4.386], [1.647, 4.529, 4.138], [6.878, 3.892, 4.665], [1.384, 7.669, 3.317], [8.753, 6.372, 10.229], [5.66, 0.702, 5.889], [0.399, 2.489, 7.444], [9.111, 0.367, 6.673], [3.49, 0.706, 8.157], [9.382, 8.564, 1.568], [8.164, 0.718, 2.127], [9.386, 0.822, 10.096], [4.04, 0.954, 0.517], [7.497, 3.724, 1.212], [2.346, 3.967, 9.723], [4.15, 3.624, 6.491], [5.234, 1.617, 3.031], [7.821, 5.871, 7.076], [2.184, 0.999, 5.125]], "N": [[3.053, 5.048, 5.508], [2.169, 5.785, 2.626], [0.176, 0.923, 5.826], [0.035, 9.21, 2.644], [0.176, 1.389, 0.018], [6.183, 0.75, 0.983], [4.827, 2.423, 4.829], [3.749, 10.822, 6.257], [8.585, 4.867, 5.457], [0.836, 4.176, 8.431], [9.387, 1.966, 8.066], [5.8, 4.95, 6.294], [7.189, 10.485, 6.536], [8.72, 2.175, 0.582], [2.862, 1.99, 10.04], [9.532, 6.697, 8.112], [7.113, 2.496, 2.956], [1.581, 2.418, 3.791], [10.095, 7.773, 10.735], [6.995, 7.069, 9.337], [7.718, 7.335, 1.017], [8.432, 9.931, 3.13]], "O": [[0.391, 6.242, 4.701], [5.817, 8.013, 4.099], [6.025, 4.692, 0.324], [0.193, 3.757, 5.79], [7.38, 4.445, 8.63], [3.018, 9.693, 8.569], [5.488, 5.277, 3.602], [10.365, 1.145, 2.647], [10.582, 6.784, 2.264], [8.397, 7.412, 3.802], [9.216, 4.692, 0.42], [3.067, 8.012, 4.557], [3.26, 5.4, 10.768], [6.87, 9.743, 10.018], [1.622, 7.623, 9.923], [7.251, 2.299, 6.08], [2.518, 2.18, 6.894], [3.523, 0.293, 2.408], [10.457, 3.993, 3.028], [4.234, 2.709, 1.586], [7.317, 1.192, 9.516], [5.805, 10.814, 3.999], [1.554, 10.318, 4.23], [9.465, 10.24, 8.528], [4.384, 7.535, 6.906], [1.25, 7.902, 7.04], [4.872, 0.354, 9.694], [9.486, 9.449, 5.728], [5.207, 1.865, 7.614], [9.016, 10.464, 0.556], [2.389, 8.446, 1.622], [7.884, 4.981, 2.812], [8.961, 1.023, 4.69], [3.897, 4.177, 8.423], [1.172, 0.668, 8.563], [2.208, 10.737, 10.955], [5.079, 7.208, 1.661], [7.314, 7.641, 6.319], [0.961, 4.162, 0.289], [4.646, 9.599, 0.62], [4.473, 7.551, 9.914]], "Si": [[1.491, 1.012, 10.121], [6.35, 0.217, 10.395]], "Y": [[4.107, 5.009, 1.69], [1.249, 10.943, 1.996], [7.684, 8.847, 8.116], [10.949, 8.494, 8.79], [0.354, 5.805, 6.958], [4.301, 9.143, 2.801], [0.981, 6.351, 0.568], [5.245, 5.565, 9.355]]}}, "run_times": ["melt and quench on the learned potential PET-MAD-S 1.6 (with VASP's single points, to correct its pressure), 6 runs (97 to 102 atoms): 7,906 to 17,870 s each on 4 vCPUs (AMD EPYC).", "r²SCAN+rVV10 relaxation in VASP, 6 runs (97 to 102 atoms): 402 to 1,703 s each on 16 vCPUs (AMD EPYC, Intel Xeon).", "r²SCAN response to a field in VASP, 4 runs (97 to 102 atoms): 1,868 to 3,359 s each on 16 vCPUs (AMD EPYC, Intel Xeon).", "r²SCAN+rVV10 force constants in VASP, 4 runs (97 to 102 atoms): 589 to 887 s each on 16 vCPUs (AMD EPYC, Intel Xeon).", "r²SCAN+rVV10 elastic constants in VASP, 6 runs (97 to 102 atoms): 1,037 to 1,688 s each on 16 vCPUs (AMD EPYC).", "HSE06 levels in VASP, 4 runs (97 to 102 atoms): 201 to 364 s each on 16 vCPUs (AMD EPYC, Intel Xeon).", "r²SCAN optical spectrum in VASP, 4 runs (97 to 102 atoms): 549 to 842 s each on 16 vCPUs (AMD EPYC, Intel Xeon)."]}